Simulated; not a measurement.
{"formula": "Mo4Fe25", "space_group": "I-43m", "property": "magnetic ground state among collinear orders", "method": {"name": "r²SCAN", "program": "dft", "known_error": "On metals of V to Ni other than oxides and halides in our tests, it told rightly whether a magnet has a net moment or is an antiferromagnet in 82 of 96, made strong magnets' net moments 14% too large on average, and gave moments to 13 of 22 that have no magnetic order. Its competing phases and elements may have used any of our builds. Put on one zero, their energies agreed within 0.13 meV per atom in nine of ten, but about one magnetic run in fifty ended in another state."}, "notes": ["The moments are spins alone, and a site's is that within a sphere whose radius is about 0.4 of its atom's shortest bond.", "A label such as Fe1 counts that element's sites, in the structure's order.", "Moments that are too large can reverse the polarisation's sign, as they do in iron.", "r²SCAN puts the magnetic metals Cr, Fe and Co too low in energy beside many of their compounds, so one that has been made can seem unstable, most of all where that element is among its competing phases.", "In our tests r²SCAN made most magnetic metals' net moments too large, a few by over half. A weak moment can be several times too large, and even a large one may not be real."], "caution": "Some of these results are doubtful; see the notes after them.", "values": {"magnetic_order": "ferrimagnetic", "kind_of_order_is_decided_in_this_method": true, "net_moment_μB_per_formula_unit": 61.32, "magnetisation_T": 1.99, "site_moments_μB": {"Mo": -0.69, "Fe1": 3.01, "Fe2": 2.61, "Fe3": 2.79}, "spin_polarisation_at_fermi_level_percent": -43, "list_of_orders": [{"order": "parallel spins on Fe1, Fe2 and Fe3 with Mo opposed", "energy_meV_per_magnetic_atom": 0}, {"order": "spins opposed in none of the Fe2–Fe2 pairs at 2.38 Å, none of the Fe2–Fe3 pairs at 2.38 Å, none at 2.55 Å and all of the Fe1–Fe2 pairs at 2.79 Å", "energy_meV_per_magnetic_atom": 29}, {"order": "spins opposed in 4/9 of the Fe2–Fe2 pairs at 2.38 Å, none of the Fe2–Fe3 pairs at 2.38 Å, 1/3 at 2.55 Å and 1/3 of the Fe1–Fe2 pairs at 2.79 Å", "energy_meV_per_magnetic_atom": 68}]}, "structure": {"cell": {"a": 8.949}, "sites": [["Mo", "8c", 0.181, 0.181, 0.181], ["Fe", "2a", 0, 0, 0], ["Fe", "24g", 0.0943, 0.0943, 0.718], ["Fe", "24g", 0.1372, 0.1372, 0.4592]], "relaxed_in": "r²SCAN", "starting_structure": "a calculated one from the Materials Project"}, "ground_state": {"method": "r²SCAN", "program": "dft", "energy_above_hull_meV_per_atom": 137}, "notes_on_the_results": {"notes": ["By their coarse meshes of k-points, the list's energies can be several meV off.", "The polarisation is averaged over about 0.1 eV, and is negative since it favours the minority spin.", "This is the lowest state found from 14 collinear starts. The list's distances and energies, per Fe, are from rougher runs with fewer k-points, on the structure relaxed from parallel spins. With the two compared states relaxed and with the full k-points, the best other state whose large spins aren't parallel lies 28 meV per Fe higher. The list leaves out further states, from +136 up."]}}